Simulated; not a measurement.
{"material": "AgNbO₃/K₀.₅Na₀.₅SbO₃ on K₀.₅Na₀.₅SbO₃(001)", "family": "junctions of perovskite oxides", "design": {"substrate": "K0.5Na0.5SbO3", "face": "001", "first": "AgNbO3", "second": "K0.5Na0.5SbO3"}, "junction": "AgNbO₃/K₀.₅Na₀.₅SbO₃ on K₀.₅Na₀.₅SbO₃(001)", "structure": "perovskite", "substrate": "K₀.₅Na₀.₅SbO₃", "face": "(001)", "method": {"program": "dft", "version": "0.2.0 for most permittivities and relaxations of superlattices", "settings": "PAW at 520 eV. Each layer is relaxed in r²SCAN as a strained bulk crystal. Its band edges are those of a dielectric-dependent hybrid, which is PBE0 with its share of exact exchange set once to the inverse of the layer's electronic permittivity in r²SCAN. r²SCAN adds the shifts from a finer k-mesh and from spin–orbit coupling. The potentials at the atoms of an r²SCAN superlattice line up the two layers, whose middles are held while the interfaces relax, and the barriers are the mean of its two interfaces'."}, "check_against_measurements": {"summary": "The barrier for holes was compared with five measured junctions (Schafranek et al., 2011; Treske et al., 2015; Baniecki et al., 2017; Kim et al., 2019; Hoffmann et al., 2026), which are too few for a verdict. Two of the five are photoemission values that their authors think 0.3 and 0.4 eV too small, and two more junctions were left out since laboratories disagree. Its mean error was 0.58 eV in a value, more than the measured values' mean size of 0.34 eV, and 0.43 eV in a change between two junctions, which beats predicting no change (0.73 eV) only through one of the five. Two barriers calculated as 1.1 eV were measured as 0.16 and 0.30 eV, and one calculated as −0.54 eV as 0.15 eV. HSE06, which hadn't been chosen beforehand, did better on the same five, with 0.37 eV in a value and 0.16 eV in a change. The barrier for electrons did worse than predicting no change, with a mean error of 1.2 eV on six junctions, whose values were derived from valence offsets and gaps, or from tunnelling fits that their authors call underestimates (Kim et al., 2017 and 2019; Cho et al., 2021). Alloys and the gaps are unchecked.", "properties": {"barrier for holes": {"bar": "missed, with too few cases, an error in a change of 0.43 eV, against a bar of 0.35 and 0.73 for predicting no change, and an error in a value of 0.58 eV, against a bar of 0.17", "least_change_taken_as_resolved": "0.75 eV"}}, "failed": {"barrier for electrons": "an error in a change of 0.83 eV, against a bar of 0.13 and 0.27 for predicting no change"}}, "warnings": "An alloy is one small ordered cell, the interfaces are undoped, and the atoms don't vibrate. Whether a layer could be grown, or would relax its strain, separate or take another structure, is untested. Each bulk layer keeps a centre of inversion, so a ferroelectric is calculated unpolarised. The superlattice's free planes can polarise. In five junctions with a titanate, barring their moves in the plane changed the r²SCAN line-up by up to 0.05 eV. Relaxed in the DFT code's r²SCAN, eleven alloys' lattice constants lay from 0.1% below to 0.8% above the interpolated ones, so an alloy's strains can be out by that much. Two B cations in equal amounts are in rock-salt order, whose gap may be far from a random alloy's. The layers share an AO plane at one interface and a BO₂ plane at the other, and the barriers are the mean of the two. Those planes leave no charge even where the cations' valences differ, so any electron gas is left out.", "definitions": "The barrier for electrons is the second layer's conduction edge less the first's, and that for holes is the first's valence edge less the second's. Of the four methods, the last is the result, and the only one that the check against measurements speaks of. The substrate only sets the lattice in the plane. Strain is positive under tension, against a lattice that in an alloy is interpolated linearly between calculated ones.", "barriers_from_the_first_layer_into_the_second_eV": {"r²SCAN": {"electrons": -0.997, "holes": 0.702}, "HSE06": {"electrons": -1.257, "holes": 0.766}, "dielectric-dependent hybrid": {"electrons": -1.048, "holes": 1.397}, "that hybrid with spin–orbit coupling": {"electrons": -1.045, "holes": 1.461}}, "calculated_alignment": "staggered (type II)", "layers": [{"material": "AgNbO₃", "is_an_ordered_model_of_an_alloy": false, "strains_along_the_cell_vectors_in_the_plane_percent": [-0.7, -0.7], "principal_strains_in_the_plane_percent": [-0.7, -0.7], "strain_along_the_growth_percent": 0.62, "mean_bonds_A": {"Nb–O": 1.99}, "mean_B_O_B_angles_degrees": {"in the plane": 157.8, "across the plane": 164.1}, "electronic_permittivity_r2scan": 7.24, "share_of_exact_exchange": 0.138, "orbitals_of_the_edges_r2scan": {"valence": {"O 2p": 0.423, "Ag 4d": 0.576}, "conduction": {"Nb 4d": 0.998}}, "gap_eV": {"r²SCAN": 1.445, "HSE06": 2.451, "dielectric-dependent hybrid": 2.223, "that hybrid with spin–orbit coupling": 2.161}, "structure_before_relaxing_A": {"symbols": ["O", "O", "O", "O", "O", "O", "O", "O", "O", "O", "O", "O", "Nb", "Nb", "Nb", "Nb", "Ag", "Ag", "Ag", "Ag"], "cell": [[5.516, 0.0, 0.0], [0.0, 5.516, 0.0], [0.0, 0.0, 7.88928]], "positions": [[1.2411, 1.5169, -0.197231], [3.9991, 1.2411, 0.197231], [1.5169, 4.2749, -0.197231], [4.2749, 3.9991, 0.197231], [0.275802, 0.0, 1.97232], [2.482198, 2.758, 1.97232], [1.2411, 1.5169, 4.141871], [3.9991, 1.2411, 3.747409], [1.5169, 4.2749, 4.141871], [4.2749, 3.9991, 3.747409], [-0.275802, 0.0, 5.91696], [3.033802, 2.758, 5.91696], [0.0, 0.0, 0.0], [2.758, 2.758, 0.0], [0.0, 0.0, 3.94464], [2.758, 2.758, 3.94464], [2.758, 0.0, 1.97232], [0.0, 2.758, 1.97232], [2.758, 0.0, 5.91696], [0.0, 2.758, 5.91696]]}, "structure_after_relaxing_A": {"symbols": ["O", "O", "O", "O", "O", "O", "O", "O", "O", "O", "O", "O", "Nb", "Nb", "Nb", "Nb", "Ag", "Ag", "Ag", "Ag"], "cell": [[5.516, 0.0, 0.0], [0.0, 5.516, 0.0], [0.0, 0.0, 7.904781]], "positions": [[1.144741, 1.61048, 7.709009], [3.902741, 1.14752, 0.195772], [1.613259, 4.36848, 7.709009], [4.371259, 3.90552, 0.195772], [0.270948, 0.056842, 1.976195], [2.487052, 2.814842, 1.976195], [1.144741, 1.61048, 4.148163], [3.902741, 1.14752, 3.756618], [1.613259, 4.36848, 4.148163], [4.371259, 3.90552, 3.756618], [5.245052, -0.056842, 5.928586], [3.028948, 2.701158, 5.928586], [0.0, 0.0, 0.0], [2.758, 2.758, 0.0], [0.0, 0.0, 3.952391], [2.758, 2.758, 3.952391], [2.756128, -0.050721, 1.976195], [0.001872, 2.707279, 1.976195], [2.759872, 0.050721, 5.928586], [-0.001872, 2.808721, 5.928586]]}}, {"material": "K₀.₅Na₀.₅SbO₃", "is_an_ordered_model_of_an_alloy": true, "strains_along_the_cell_vectors_in_the_plane_percent": [0.0, 0.0], "principal_strains_in_the_plane_percent": [0.0, 0.0], "strain_along_the_growth_percent": 0.74, "mean_bonds_A": {"Sb–O": 1.981}, "mean_B_O_B_angles_degrees": {"in the plane": 161.7, "across the plane": 162.4}, "electronic_permittivity_r2scan": 4.18, "share_of_exact_exchange": 0.239, "orbitals_of_the_edges_r2scan": {"valence": {"O 2p": 0.999}, "conduction": {"O 2s": 0.153, "O 2p": 0.484, "Sb 5s": 0.333, "K 4s": 0.013, "Na 3s": 0.015}}, "gap_eV": {"r²SCAN": 1.149, "HSE06": 1.96, "dielectric-dependent hybrid": 2.571, "that hybrid with spin–orbit coupling": 2.577}, "structure_before_relaxing_A": {"symbols": ["O", "O", "O", "O", "O", "O", "O", "O", "O", "O", "O", "O", "Sb", "Sb", "Sb", "Sb", "K", "Na", "K", "Na"], "cell": [[5.516, 0.0, 0.0], [0.0, 5.516, 0.0], [0.0, 0.0, 7.801]], "positions": [[1.2411, 1.5169, -0.19502], [3.9991, 1.2411, 0.19502], [1.5169, 4.2749, -0.19502], [4.2749, 3.9991, 0.19502], [0.275807, 0.0, 1.95025], [2.482193, 2.758, 1.95025], [1.2411, 1.5169, 4.09552], [3.9991, 1.2411, 3.70548], [1.5169, 4.2749, 4.09552], [4.2749, 3.9991, 3.70548], [-0.275807, 0.0, 5.85075], [3.033807, 2.758, 5.85075], [0.0, 0.0, 0.0], [2.758, 2.758, 0.0], [0.0, 0.0, 3.9005], [2.758, 2.758, 3.9005], [2.758, 0.0, 1.95025], [0.0, 2.758, 1.95025], [2.758, 0.0, 5.85075], [0.0, 2.758, 5.85075]]}, "structure_after_relaxing_A": {"symbols": ["O", "O", "O", "O", "O", "O", "O", "O", "O", "O", "O", "O", "Sb", "Sb", "Sb", "Sb", "K", "Na", "K", "Na"], "cell": [[5.516, 0.0, 0.0], [0.0, 5.516, 0.0], [0.0, 0.0, 7.858382]], "positions": [[1.177326, 1.580605, 7.575973], [3.976721, 1.218639, 0.000683], [1.539279, 4.297361, 7.857699], [4.338674, 3.935395, 0.282408], [0.14704, 0.265925, 1.964595], [2.491161, 2.611451, 1.964595], [1.177326, 1.580605, 4.211599], [3.976721, 1.218639, 3.928508], [1.539279, 4.297361, 3.929873], [4.338674, 3.935395, 3.646782], [5.36896, -0.265925, 5.893786], [3.024839, 2.904549, 5.893786], [-0.0, 0.0, 0.0], [2.758, 2.758, 0.0], [-0.0, 0.0, 3.929191], [2.758, 2.758, 3.929191], [2.802361, -0.045026, 1.964595], [0.058822, 2.700937, 1.964595], [2.713639, 0.045026, 5.893786], [-0.058822, 2.815063, 5.893786]]}}], "superlattice": {"thicknesses_A": {"AgNbO₃": 21.7, "K₀.₅Na₀.₅SbO₃": 25.5}, "atoms_held": [1, 3, 6, 8, 11, 14, 17, 20, 23, 26, 29, 31, 34, 36, 39, 42, 45, 48, 51, 53, 56, 59, 63, 66, 70, 73, 76, 79, 82, 85, 89, 92, 95, 98, 102, 105, 108, 111, 115, 118], "structure_before_relaxing_A": {"symbols": ["O", "O", "O", "O", "O", "O", "O", "O", "O", "O", "O", "O", "O", "O", "O", "O", "O", "O", "O", "O", "O", "O", "O", "O", "O", "O", "O", "O", "O", "O", "O", "O", "O", "Nb", "Nb", "Nb", "Nb", "Nb", "Nb", "Nb", "Nb", "Nb", "Nb", "Nb", "Ag", "Ag", "Ag", "Ag", "Ag", "Ag", "Ag", "Ag", "Ag", "Ag", "Ag", "O", "O", "O", "O", "O", "O", "O", "O", "O", "O", "O", "O", "O", "O", "O", "O", "O", "O", "O", "O", "O", "O", "O", "O", "O", "O", "O", "O", "O", "O", "O", "O", "O", "O", "O", "O", "O", "O", "O", "Sb", "Sb", "Sb", "Sb", "Sb", "Sb", "Sb", "Sb", "Sb", "Sb", "Sb", "Sb", "Sb", "K", "K", "K", "Na", "Na", "Na", "K", "K", "K", "K", "Na", "Na", "Na"], "cell": [[5.516, 0.0, 0.0], [0.0, 5.516, 0.0], [0.0, 0.0, 47.277889]], "positions": [[1.144741, 1.61048, 47.082117], [1.144741, 1.61048, 7.709009], [1.144741, 1.61048, 15.61379], [3.902741, 1.14752, 8.100553], [3.902741, 1.14752, 16.005334], [1.613259, 4.36848, 47.082117], [1.613259, 4.36848, 7.709009], [1.613259, 4.36848, 15.61379], [4.371259, 3.90552, 8.100553], [4.371259, 3.90552, 16.005334], [0.270948, 0.056842, 1.976195], [0.270948, 0.056842, 9.880976], [0.270948, 0.056842, 17.785757], [2.487052, 2.814842, 1.976195], [2.487052, 2.814842, 9.880976], [2.487052, 2.814842, 17.785757], [1.144741, 1.61048, 4.148163], [1.144741, 1.61048, 12.052944], [1.144741, 1.61048, 19.957725], [3.902741, 1.14752, 3.756618], [3.902741, 1.14752, 11.661399], [3.902741, 1.14752, 19.56618], [1.613259, 4.36848, 4.148163], [1.613259, 4.36848, 12.052944], [1.613259, 4.36848, 19.957725], [4.371259, 3.90552, 3.756618], [4.371259, 3.90552, 11.661399], [4.371259, 3.90552, 19.56618], [5.245052, 5.459158, 5.928586], [5.245052, 5.459158, 13.833367], [3.028948, 2.701158, 5.928586], [3.028948, 2.701158, 13.833367], [3.028948, 2.701158, 21.738148], [-0.0, -0.0, -0.0], [-0.0, -0.0, 7.904781], [-0.0, -0.0, 15.809562], [2.758, 2.758, 7.904781], [2.758, 2.758, 15.809562], [-0.0, -0.0, 3.952391], [-0.0, -0.0, 11.857172], [-0.0, -0.0, 19.761953], [2.758, 2.758, 3.952391], [2.758, 2.758, 11.857172], [2.758, 2.758, 19.761953], [2.756128, 5.465279, 1.976195], [2.756128, 5.465279, 9.880976], [2.756128, 5.465279, 17.785757], [0.001872, 2.707279, 1.976195], [0.001872, 2.707279, 9.880976], [0.001872, 2.707279, 17.785757], [2.759872, 0.050721, 5.928586], [2.759872, 0.050721, 13.833367], [5.514128, 2.808721, 5.928586], [5.514128, 2.808721, 13.833367], [5.514128, 2.808721, 21.738148], [1.177326, 1.580605, 23.420335], [1.177326, 1.580605, 31.278717], [1.177326, 1.580605, 39.137099], [3.976721, 1.218639, 23.703427], [3.976721, 1.218639, 31.561809], [3.976721, 1.218639, 39.420191], [3.976721, 1.218639, 0.000683], [1.539279, 4.297361, 23.702061], [1.539279, 4.297361, 31.560443], [1.539279, 4.297361, 39.418825], [4.338674, 3.935395, 23.985152], [4.338674, 3.935395, 31.843534], [4.338674, 3.935395, 39.701916], [4.338674, 3.935395, 0.282408], [0.14704, 0.265925, 25.667339], [0.14704, 0.265925, 33.525721], [0.14704, 0.265925, 41.384103], [2.491161, 2.611451, 25.667339], [2.491161, 2.611451, 33.525721], [2.491161, 2.611451, 41.384103], [1.177326, 1.580605, 27.914343], [1.177326, 1.580605, 35.772725], [1.177326, 1.580605, 43.631107], [3.976721, 1.218639, 27.631252], [3.976721, 1.218639, 35.489634], [3.976721, 1.218639, 43.348016], [1.539279, 4.297361, 27.632617], [1.539279, 4.297361, 35.490999], [1.539279, 4.297361, 43.349381], [4.338674, 3.935395, 27.349526], [4.338674, 3.935395, 35.207908], [4.338674, 3.935395, 43.06629], [5.36896, 5.250075, 21.738148], [5.36896, 5.250075, 29.59653], [5.36896, 5.250075, 37.454912], [5.36896, 5.250075, 45.313294], [3.024839, 2.904549, 29.59653], [3.024839, 2.904549, 37.454912], [3.024839, 2.904549, 45.313294], [-0.0, -0.0, 23.702744], [-0.0, -0.0, 31.561126], [-0.0, -0.0, 39.419508], [2.758, 2.758, 23.702744], [2.758, 2.758, 31.561126], [2.758, 2.758, 39.419508], [2.758, 2.758, 0.0], [-0.0, -0.0, 27.631935], [-0.0, -0.0, 35.490317], [-0.0, -0.0, 43.348699], [2.758, 2.758, 27.631935], [2.758, 2.758, 35.490317], [2.758, 2.758, 43.348699], [2.802361, 5.470974, 25.667339], [2.802361, 5.470974, 33.525721], [2.802361, 5.470974, 41.384103], [0.058822, 2.700937, 25.667339], [0.058822, 2.700937, 33.525721], [0.058822, 2.700937, 41.384103], [2.713639, 0.045026, 21.738148], [2.713639, 0.045026, 29.59653], [2.713639, 0.045026, 37.454912], [2.713639, 0.045026, 45.313294], [5.457178, 2.815063, 29.59653], [5.457178, 2.815063, 37.454912], [5.457178, 2.815063, 45.313294]]}, "structure_after_relaxing_A": {"symbols": ["O", "O", "O", "O", "O", "O", "O", "O", "O", "O", "O", "O", "O", "O", "O", "O", "O", "O", "O", "O", "O", "O", "O", "O", "O", "O", "O", "O", "O", "O", "O", "O", "O", "Nb", "Nb", "Nb", "Nb", "Nb", "Nb", "Nb", "Nb", "Nb", "Nb", "Nb", "Ag", "Ag", "Ag", "Ag", "Ag", "Ag", "Ag", "Ag", "Ag", "Ag", "Ag", "O", "O", "O", "O", "O", "O", "O", "O", "O", "O", "O", "O", "O", "O", "O", "O", "O", "O", "O", "O", "O", "O", "O", "O", "O", "O", "O", "O", "O", "O", "O", "O", "O", "O", "O", "O", "O", "O", "O", "Sb", "Sb", "Sb", "Sb", "Sb", "Sb", "Sb", "Sb", "Sb", "Sb", "Sb", "Sb", "Sb", "K", "K", "K", "Na", "Na", "Na", "K", "K", "K", "K", "Na", "Na", "Na"], "cell": [[5.516, 0.0, 0.0], [0.0, 5.516, 0.0], [0.0, 0.0, 47.277889]], "positions": [[1.185671, 1.572985, 47.014184], [1.144741, 1.61048, 7.709009], [1.131387, 1.614722, 15.589466], [3.902741, 1.14752, 8.100553], [3.883848, 1.126435, 15.964233], [1.50324, 4.284683, 47.212983], [1.613259, 4.36848, 7.709009], [1.637798, 4.398452, 15.658743], [4.371259, 3.90552, 8.100553], [4.394111, 3.868535, 16.011749], [0.235593, 0.125241, 1.987759], [0.270948, 0.056842, 9.880976], [0.223849, 0.129858, 17.781579], [2.460312, 2.727268, 1.977315], [2.487052, 2.814842, 9.880976], [2.520194, 2.713632, 17.770511], [1.125108, 1.636554, 4.18533], [1.144741, 1.61048, 12.052944], [1.179523, 1.573126, 19.994835], [3.877712, 1.10899, 3.811749], [3.902741, 1.14752, 11.661399], [3.904155, 1.145223, 19.629393], [1.614337, 4.36899, 4.11701], [1.613259, 4.36848, 12.052944], [1.570525, 4.32369, 19.766313], [4.370659, 3.900386, 3.730379], [4.371259, 3.90552, 11.661399], [4.352197, 3.923524, 19.544616], [5.250227, 5.434379, 5.934187], [5.245052, 5.459158, 13.833367], [3.025695, 2.724042, 5.923245], [3.028948, 2.701158, 13.833367], [2.987586, 2.869134, 21.742655], [0.007902, 0.018836, 0.019095], [0.0, 0.0, 7.904781], [-0.150433, -0.028568, 15.826401], [2.758, 2.758, 7.904781], [2.613555, 2.77601, 15.782473], [0.141019, 0.042154, 3.97712], [0.0, 0.0, 11.857172], [-0.019604, 0.121553, 19.755481], [2.901889, 2.731597, 3.933323], [2.758, 2.758, 11.857172], [2.772712, 2.880569, 19.735535], [2.79521, 5.44963, 1.979155], [2.756128, 5.465279, 9.880976], [2.689762, 5.548574, 17.779062], [0.024339, 2.74991, 1.955112], [0.001872, 2.707279, 9.880976], [0.002603, 2.720522, 17.793167], [2.797138, 0.013035, 5.93761], [2.759872, 0.050721, 13.833367], [5.545863, 2.847061, 5.941365], [5.514128, 2.808721, 13.833367], [5.506332, 2.827861, 21.748846], [1.176377, 1.593566, 23.449883], [1.177326, 1.580605, 31.278717], [1.174068, 1.579438, 39.139259], [3.96142, 1.210831, 23.745493], [3.976721, 1.218639, 31.561809], [3.97459, 1.217056, 39.437701], [3.948195, 1.219, 0.139681], [1.560763, 4.326039, 23.698573], [1.539279, 4.297361, 31.560443], [1.539748, 4.29809, 39.405253], [4.340632, 3.946302, 24.026505], [4.338674, 3.935395, 31.843534], [4.337593, 3.932933, 39.703093], [4.272893, 3.984709, 0.218244], [0.158013, 0.267424, 25.68062], [0.14704, 0.265925, 33.525721], [0.163529, 0.241661, 41.384593], [2.479265, 2.625499, 25.678405], [2.491161, 2.611451, 33.525721], [2.47394, 2.635931, 41.386481], [1.181985, 1.579011, 27.925061], [1.177326, 1.580605, 35.772725], [1.185554, 1.582506, 43.621144], [3.983295, 1.22972, 27.634636], [3.976721, 1.218639, 35.489634], [3.977588, 1.223007, 43.303788], [1.53252, 4.294528, 27.650685], [1.539279, 4.297361, 35.490999], [1.537007, 4.293132, 43.416917], [4.333607, 3.943809, 27.356834], [4.338674, 3.935395, 35.207908], [4.342439, 3.936064, 43.086103], [5.371835, 5.336807, 21.742334], [5.364386, 5.252066, 29.601194], [5.36896, 5.250075, 37.454912], [5.360478, 5.377566, 45.312405], [3.028533, 2.906456, 29.600997], [3.024839, 2.904549, 37.454912], [3.056638, 2.853209, 45.321561], [-0.003167, 0.004004, 23.719743], [0.0, 0.0, 31.561126], [-0.001131, -0.003867, 39.41861], [2.769676, 2.771537, 23.717868], [2.758, 2.758, 31.561126], [2.754285, 2.757718, 39.420969], [2.739084, 2.762731, 0.013329], [-0.000255, 0.002828, 27.640805], [0.0, 0.0, 35.490317], [0.001045, 0.007103, 43.346999], [2.757159, 2.762365, 27.64001], [2.758, 2.758, 35.490317], [2.763056, 2.758042, 43.352518], [2.796627, 5.477399, 25.690141], [2.802361, 5.470974, 33.525721], [2.794323, 5.462724, 41.389913], [0.056583, 2.696449, 25.691534], [0.058822, 2.700937, 33.525721], [0.044523, 2.687774, 41.387749], [2.710949, 0.087767, 21.72821], [2.714913, 0.047123, 29.599703], [2.713639, 0.045026, 37.454912], [2.739103, 0.056695, 45.333063], [5.459371, 2.818976, 29.599735], [5.457178, 2.815063, 37.454912], [5.483224, 2.8497, 45.285081]]}}, "run_times": ["r²SCAN relaxation of a strained layer in the DFT code, 4 runs (20 atoms): 55 to 72 s each on 16 vCPUs (Intel Xeon).", "r²SCAN bands and permittivity of a strained layer in the DFT code, 2 runs (20 atoms): 106 to 142 s each on 16 vCPUs (Intel Xeon).", "r²SCAN, HSE06, dielectric-dependent hybrid and spin–orbit levels of a strained layer in the DFT code, 2 runs (20 atoms): 198 to 271 s each on 16 vCPUs (Intel Xeon).", "r²SCAN relaxation of the superlattice (120 atoms): 423 s on 16 vCPUs (Intel Xeon)."]}